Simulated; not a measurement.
{"formula": "CsZn2HP2O8", "space_group": "Cmce", "property": "Seebeck coefficient against doping and temperature", "of": {"carriers": "holes"}, "method": {"name": "Boltzmann equation at a constant relaxation time, on r²SCAN's bands with spin–orbit coupling", "program": "The DFT code and BoltzTraP2 26.3.1", "known_error": "In our only tests with gaps over 1 eV in r²SCAN, on three oxides and TiCoSb, whose gaps reach 2.2 eV, it fell short of all 14 measured coefficients, typically by a third."}, "notes": ["BoltzTraP2 interpolated the bands from 89 k-points that symmetry leaves distinct, and misses further points near the edges by about 1 meV.", "Each mass is that of one parabolic band with as many holes and the same conductivity or Seebeck coefficient.", "The values without an axis are for grains of all orientations side by side.", "While one sign of carrier conducts, the coefficient depends on how the relaxation time changes with energy, and not on its length. The second set of values has scattering in proportion to the density of states, which in doped crystals missed measurements by more, nearly always falling short, and sometimes had the wrong sign.", "Doping only moves the Fermi level in the static crystal's bands, which is crude at 10²¹ per cm³. Phonon drag and polarons are left out, and whether the crystal can be so doped or so heated isn't calculated.", "The remaining notes are on the crystal's structure and ground state.", "The gap in r²SCAN is typically 20 to 30% too narrow, by our tests."], "caution": "Some of these results are doubtful; see the notes after them.", "structure": {"cell": {"a": 6.572, "b": 15.94, "c": 7.806}, "sites": [["Cs", "4a", 0, 0, 0], ["Zn", "8e", 0.25, 0.2325, 0.25], ["H", "4b", 0.5, 0, 0], ["P", "8f", 0, 0.1426, 0.5416], ["O", "8f", 0, 0.0522, 0.611], ["O", "8f", 0, 0.203, 0.7016], ["O", "16g", 0.1946, 0.1585, 0.4397]], "relaxed_in": "r²SCAN", "starting_structure": "a calculated one from the Materials Project"}, "values": {"net_doping_per_cm3": [1e+18, 1e+19, 1e+20, 1e+21], "seebeck_coefficient_microvolt_per_K": {"300 K": [729, 531, 335, 155], "600 K": [800, 602, 404, 207], "900 K": [830, 631, 433, 234]}, "seebeck_coefficient_with_scattering_by_density_of_states_microvolt_per_K": {"300 K": [649, 451, 258, 103], "600 K": [761, 563, 366, 180], "900 K": [809, 610, 412, 218]}, "seebeck_coefficient_by_axis_microvolt_per_K": {"a": {"300 K": [720, 522, 325, 140], "600 K": [784, 586, 388, 190], "900 K": [814, 616, 417, 218]}, "b": {"300 K": [763, 565, 372, 200], "600 K": [836, 637, 439, 240], "900 K": [856, 658, 459, 259]}, "c": {"300 K": [727, 529, 334, 158], "600 K": [802, 604, 406, 209], "900 K": [833, 635, 437, 238]}}, "conductivity_over_relaxation_time_1e18_per_ohm_m_s": {"300 K": [0.0036, 0.036, 0.35, 3.0], "600 K": [0.0024, 0.024, 0.24, 2.2], "900 K": [0.0019, 0.019, 0.19, 1.8]}, "conductivity_over_relaxation_time_by_axis_1e18_per_ohm_m_s": {"a": {"300 K": [0.006, 0.06, 0.59, 4.8], "600 K": [0.0036, 0.036, 0.36, 3.2], "900 K": [0.0026, 0.026, 0.26, 2.4]}, "b": {"300 K": [0.0016, 0.016, 0.16, 1.5], "600 K": [0.0015, 0.015, 0.15, 1.5], "900 K": [0.0013, 0.013, 0.13, 1.3]}, "c": {"300 K": [0.0032, 0.032, 0.32, 2.6], "600 K": [0.0022, 0.022, 0.22, 2.0], "900 K": [0.0017, 0.017, 0.17, 1.6]}}, "fermi_level_below_the_valence_band_top_eV": {"300 K": [-0.16, -0.1, -0.04, 0.03], "600 K": [-0.38, -0.26, -0.14, -0.01], "900 K": [-0.61, -0.43, -0.26, -0.07]}, "conductivity_mass_in_electron_masses": {"300 K": [7.8, 7.8, 8.0, 9.4], "600 K": [12, 12, 12, 13], "900 K": [15, 15, 15, 16]}, "seebeck_mass_in_electron_masses": {"300 K": [6.2, 6.2, 6.2, 6.4], "600 K": [5.4, 5.4, 5.4, 5.1], "900 K": [4.5, 4.5, 4.5, 4.3]}, "highest_power_factor_over_relaxation_time_1e10_W_per_m_K2_s": {"300 K": 7.3, "600 K": 9.6, "900 K": 9.6}, "doping_at_that_power_factor_per_cm3": {"300 K": 9e+20, "600 K": 1e+21, "900 K": 1e+21}, "seebeck_coefficient_at_that_power_factor_microvolt_per_K": {"300 K": 166, "600 K": 207, "900 K": 234}, "gap_of_these_bands_eV": 4.71}, "ground_state": {"method": "r²SCAN", "program": "dft", "energy_above_hull_meV_per_atom": 0, "magnetic_order": "none"}, "notes_on_the_results": {"notes": ["The holes are so heavy that they may hop rather than move in bands, which the calculation assumes.", "The bands have a gap of 4.71 eV, against a gap of 4.71 eV without spin–orbit coupling.", "Within 0.3 eV of their top, the valence bands have maxima at Γ (one valley), at the zone-boundary point k = (0, 1, 0.5) (one valley, 0.06 eV lower), at a point near k = (0.38, 0.02, 0) (2 valleys, 0.13 eV lower), at a point near k = (0, 1, 0.15) (2 valleys, 0.18 eV lower) and further off at other points. Here k is in the reciprocal axes of the conventional cell. Valleys with a barrier of under 15 meV between them count as one.", "The highest power factor is sought among the dopings of 10¹⁷ to 10²¹ per cm³ that give the coefficient the carriers' own sign, and leave the Fermi level within 0.5 eV of the gap. At 600 and 900 K it is still rising at one of those limits."]}, "run_times": {"this_property": ["r²SCAN+SOC single point with band energies, 3 runs (28 atoms, 24 k-points): from 24 s (bands at 24 k-points) to 60 s (bands at 62 k-points) on 16 vCPUs, summing to 1.8 min.", "BoltzTraP2, band interpolation and Boltzmann transport (28 atoms, 17 bands, 89 irreducible k-points): 3 s on 4 vCPUs (AMD EPYC).", "BoltzTraP2, band interpolation and search for valleys (28 atoms, 17 bands, 89 irreducible k-points): 2 s on 4 vCPUs (AMD EPYC).", "Together these used 30 vCPU-minutes."]}}